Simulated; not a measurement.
{"title": "A matched pair for the selective deposition of HfO₂: Hf(NEtMe)₄, with butanal as the inhibitor, on Ru(0001) and on HfO₂", "precursor": "Hf(NEtMe)₄ [tetrakis(ethylmethylamido)hafnium]", "inhibitor": "butanal", "co-reactant": "H₂O [water]", "series": ["Selective deposition: each precursor, after butanal, on two surfaces. The first is bare Ru(0001), and the second is amorphous HfO₂ with 6.7 OH per nm²", "Selective deposition: Hf(NEtMe)₄ [tetrakis(ethylmethylamido)hafnium], after each inhibitor, on two surfaces. The first is bare Ru(0001), and the second is amorphous HfO₂ with 6.7 OH per nm²"], "method": "Plane-wave PAW DFT, on periodic slabs. Learned potentials quenched any glass and proposed the poses and paths, and r²SCAN+rVV10 refined the lowest, so it gives the structures, bond lengths and charges. The other functionals' energies are single points on those structures, with hybrids only where the slab has a gap. A lower pose or path may exist, and only a few sorts of first reaction were searched. On a layer those were up to three sorts at what is left of the surface, and one attack on the inhibitor.", "known_errors": "Such calculations failed our test of whether they predict a measured selectivity. A kinetic rule, which we fixed beforehand, turned their energies into a call of growth on one surface, on the other, or with no selectivity. It was right for 22 of 50 published cases (44%), where always saying “no selectivity” is right for 25. Of the 25 selective cases it got 6 and had 3 backwards, and it called 9 of the other 25 selective. Where all the functionals agreed it was right for 19 of 38. On 24 further cases it got 11, as does that same guess. This tests the slabs, the energies and that rule together, and says nothing of any one energy's accuracy. The simpler comparisons of rates that are given here weren't tested themselves, and neither they nor the methods' agreement should be read as a forecast of whether or where a film grows. Each surface is one small, ideal patch, which is taken to stay as it is. A rate is that of the most reactive site that was found, however scarce, so a face with few such sites can seem as reactive as one with many. Steps, grain boundaries, dirt, later reactions, the precursor's decomposition in the gas and the growth of nuclei are left out, so a ratio of first steps' rates isn't a film's selectivity. This method's transition states missed our check against measurements: r²SCAN+rVV10 put 18 of 19, mostly of small molecules on silicon and metals, lower against the gas than experiments do, and was off by 0.38 eV on average (76% of their mean size, or 3.7 decades in a rate at 250 °C), and rev-vdW-DF2 by 0.30 eV (59%). A second check judged r²SCAN+rVV10's mean errors by pass marks that we fixed beforehand. Its measurements are mostly of small molecules, and its desorptions mostly of weakly bound ones, near 200 K. The 55 free-energy barriers to desorption from metals were 22% off, mostly too high, which passes, but is no better than guessing one value for all (rev-vdW-DF2 was 30% off, mostly too low, and misses). Without Au and Ag r²SCAN+rVV10's error is 32%, which would miss. The 31 on bare oxides and graphite were 18% off, which passes (rev-vdW-DF2 was 29% off, and misses). The 20 prefactors of desorption were 1.5 decades off, mostly too high, which only just passes, but is no better than guessing one value for all. The 16 free-energy barriers to a first reaction on metals were 26% off, mostly too low, which misses (rev-vdW-DF2 was 26% off, mostly too low, and misses). The 14 free-energy barriers to a layer's decomposition on metals were 51% off, mostly too high, which misses, and is no better than guessing one value for all (rev-vdW-DF2 was 50% off, and misses). The worst was four times too high, in a perfect layer that left its fragments no free site, and 3 more layers gave no value. The 10 chances that a precursor reacts at a collision were 4.2 decades off, too high in 8, which misses, and is no better than guessing one value for all (rev-vdW-DF2 was 4.0 decades off, too high in 8, and misses). About half of those references are our estimates from the dose that saturates a face, whereas the calculation is for its best site. The 12 chances that H₂ or CH₄ reacts at a collision with a metal were 1.6 decades off, too high in 12, which passes (rev-vdW-DF2 was 1.0 decades off, too high in 10, and passes). The 43 full layers' densities were 27% off, which misses. On metals the outcome was right for 42 of 43 molecules that react on heating, and 18 of 27 that leave whole, which misses. Another 5 of its slowest cases hadn't ended. No rate was checked for a precursor of Mo, Ru or Hf, on a native oxide, or for any precursor on a layer.", "definitions": "Energies are electronic ones, in eV, with no zero-point term. A binding energy, a top and a reaction energy count from the surface and the molecule apart, and are negative where they lie lower. A reaction's top is its highest saddle, or what stands in for one, and its products may lie higher still. Its barrier is that top above the whole molecule's bound state, as it's given. No barrier was searched between that state and the gas or a path's start, so the desorption barrier is taken as the binding's size. A reaction's values are those of the site where its path was followed, and its product may lie lower at another. A table of the fastest reaction's rates takes each method's own fastest at each temperature. But on a layer each reaction's way in from the gas was followed too, and gives the top where it's the harder step. A layer's loss counts from the intact layer, with any co-reactant apart. It's that of one of the better-held molecules, so a weaker one may go sooner, and the last ones later. A method that has no value for it is given r²SCAN+rVV10's in the fates. Those and the uptakes are a freshly dosed layer's, before any co-reactant. A star marks what is bound to the surface, and ·H a molecule or ligand that has taken up a hydrogen.", "rates": {"about": "Rates are by transition-state theory, from each named method's energies on r²SCAN+rVV10's structures, with a value for each temperature. The spread is the range of the methods' logarithms. rev-vdW-DF2 and optB88-vdW are close kin, so their agreement shows little. Gases are ideal, with their translation, rigid rotation, symmetry number and spin. Calculated vibrations are r²SCAN+rVV10's harmonic ones, of the whole molecule and of the surface's light atoms that it engages. A small imaginary one counts as real, and any under 50 cm⁻¹ is raised to that. Estimated vibrations come from a rule of ours, which turns a gas's rigid motions into soft vibrations and is fitted to calculated ones, so their prefactors are only typical ones. On 919 calculated states, most of them outside that fit, it misses the free energy's thermal part by 12% on average (about 13-fold in a rate at 280 °C), and by far more with bulky ligands, so it's shifted to match a like calculated state where there is one. For a bulky precursor that is bonded or reacting on an insulator's layer, that shift instead comes from fits of ours to how tightly its structure is held, made on about 4,000 calculated states. With each face left out in turn, they miss those states' thermal part by 5% on average (about threefold in a rate at 250 °C). They're less sure in the most crowded states, and at a top that is no saddle. On a conductor's layer the same fits are used, and are less sure, since they were made on insulators. They're corrected there by half of their mean miss on the clean face, for that precursor or else for others. Every site is taken to cover 0.2 nm², to match the calculated one, to ignore its neighbours and to trap each molecule that strikes it while it's empty. Desorption follows from that by detailed balance. “At once” marks a constant over kT/h, about 10¹³ s⁻¹, where this theory fails and no spread is given. A reaction's rate is how fast an unreacted site is converted for good, if that were its only reaction. A product can fall back until its by-product leaves, or until a further step uses it up, which is assumed to take a second. Only the time that a site spends unreacted is counted, so a rate can exceed that step's. A layer's group that leaves as a molecule counts as lost only once it's in the gas. An H atom that splits off an arriving molecule on a metal is assumed not to return. The rate includes the wait for a molecule, so it can't exceed the collisions, and methods that all reach that limit may still differ on the barrier. Tunnelling, other conformers and a weakly bound molecule's free gliding are left out, so the spread isn't the whole error. These are single steps on an ideal face, and not rates of growth.", "celsius": [150, 250, 350], "pressures_Pa": {"precursor": 10, "inhibitor": 100, "co-reactant": 100}}, "surfaces": {"Ru(0001)": {"is": "bare Ru(0001)", "work_function_eV": {"r²SCAN+rVV10": 5.15}}, "HfO₂": {"is": "amorphous HfO₂ with 6.7 OH per nm²", "note": "This is one patch of 1.2 nm² of one glass, whose sites differ from each other and from other patches'.", "slab's_band_edges_from_the_vacuum_eV": {"r²SCAN+rVV10": {"highest_filled": -5.69, "lowest_empty": -1.4}, "HSE06-D3(BJ)": {"highest_filled": -6.39, "lowest_empty": -1.07}}}}, "precursor_on_the_clean_surfaces": {"Ru(0001)": {"cell": "1.01 nm², 64 atoms before the gas, 3×3 k-points and 510 eV", "doubts": ["Some of these results are doubtful; see the notes after them."], "whole_molecule": {"held_by": "3 bonds between its Hf and the face's Ru and 3 bonds between its N and the face's Ru", "shortest_distances_Å": {"its Hf to the face's Ru": 2.86, "its N to the face's Ru": 2.24}, "its_most_stretched_bond": "Hf–N, by 5%", "bader_charge_of_the_bound_molecule_e": 0.02, "binding_energy_eV": {"r²SCAN+rVV10": -3.86, "rev-vdW-DF2": -3.09, "optB88-vdW": -3.1, "spread": "0.77 eV (20%)"}, "vibrations": "calculated", "desorption": {"log10_prefactor_per_second_at_250_C": 23.8, "log10_rate_constant_per_second": {"r²SCAN+rVV10": [-22.4, -13.5, -7.6], "rev-vdW-DF2": [-13.2, -6.1, -1.3], "optB88-vdW": [-13.3, -6.2, -1.4], "spread": [9.2, 7.4, 6.3]}}}, "fastest_reaction_by_r²SCAN+rVV10_at_250_C": {"equation": "Hf(NEtMe)₄ → C₁₂H₃₁HfN₄* + H*, by C–H scission", "doubts": ["Some of these results are doubtful; see the notes after them."], "sort": "scission of one of its C–H bonds", "lengths_at_its_top_Å": {"C–H, parting": 1.52}, "bader_charge_of_the_gas's_atoms_at_its_end_e": -0.46, "barrier_eV": {"r²SCAN+rVV10": 0.4, "rev-vdW-DF2": 0.39, "optB88-vdW": 0.47, "spread": "0.08 eV (20%)"}, "top_eV": {"r²SCAN+rVV10": -3.46, "rev-vdW-DF2": -2.7, "optB88-vdW": -2.62, "spread": "0.84 eV (24%)"}, "vibrations": "calculated", "log10_prefactor_per_second_at_250_C": 13.1, "notes_on_the_results": {"doubts": ["On its path the molecule comes near its periodic image, so the values include that contact."]}}, "log10_rate_of_the_fastest_reaction_per_site_per_second": {"r²SCAN+rVV10": [4.1, 4.1, 4.0], "rev-vdW-DF2": [4.1, 4.1, 4.0], "optB88-vdW": [4.1, 4.1, 4.0], "spread": [0.0, 0.0, 0.0]}, "other_reactions": [{"equation": "Hf(NEtMe)₄ → Hf(NEtMe)₃* + NEtMe*", "doubts": ["Some of these results are doubtful; see the notes after them."], "notes_on_the_results": {"doubts": ["At 250 °C its product mostly falls back.", "Its top is a saddle that a separate search of ours found, and wasn't converged again here.", "On its path the molecule comes near its periodic image, so the values include that contact."]}}], "notes_on_the_results": {"doubts": ["The bound molecule comes within 2.4 Å of its periodic image, so its energy includes that contact."]}}, "HfO₂": {"cell": "1.19 nm², 105 atoms before the gas, 1×1 k-points and 540 eV", "doubts": ["Some of these results are doubtful; see the notes after them."], "whole_molecule": {"held_by": "1 bond between its Hf and the face's O, 1 bond between its N and the face's Hf and 1 hydrogen bond between its N and the face's H", "shortest_distances_Å": {"its Hf to the face's O": 2.15, "its N to the face's Hf": 2.41, "its N to the face's H": 1.9}, "its_most_stretched_bond": "Hf–N, by 13%", "bader_charge_of_the_bound_molecule_e": 0.06, "binding_energy_eV": {"r²SCAN+rVV10": -2.19, "rev-vdW-DF2": -1.8, "optB88-vdW": -2.23, "HSE06-D3(BJ)": -2.26, "ωB97M-V": -2.36, "spread": "0.56 eV (26%)"}, "vibrations": "calculated", "desorption": {"log10_prefactor_per_second_at_250_C": 23.3, "log10_rate_constant_per_second": {"r²SCAN+rVV10": [-1.6, 3.2, 6.4], "rev-vdW-DF2": [3.2, 7.0, 9.6], "optB88-vdW": [-2.0, 2.9, 6.1], "HSE06-D3(BJ)": [2.6, 5.9], "ωB97M-V": [1.6, 5.1]}}}, "fastest_reaction_by_r²SCAN+rVV10_at_250_C": {"equation": "O–H* + Hf(NEtMe)₄ → O–Hf(NEtMe)₃* + HNEtMe", "doubts": ["Some of these results are doubtful; see the notes after them."], "sort": "exchange of its NEtMe with the face's O–H", "lengths_at_its_top_Å": {"O–H, parting": 1.12, "H–N, forming": 1.46, "Hf–O, forming": 2.67}, "barrier_eV": {"r²SCAN+rVV10": 0.04, "rev-vdW-DF2": 0.04, "optB88-vdW": 0.05, "HSE06-D3(BJ)": 0.07, "ωB97M-V": 0.11, "spread": "0.07 eV"}, "top_eV": {"r²SCAN+rVV10": -2.16, "rev-vdW-DF2": -1.76, "optB88-vdW": -2.18, "HSE06-D3(BJ)": -2.19, "ωB97M-V": -2.25, "spread": "0.49 eV (23%)"}, "reaction_energy_with_the_by_product_in_the_gas_eV": {"r²SCAN+rVV10": -2.32, "rev-vdW-DF2": -1.95, "optB88-vdW": -2.33, "HSE06-D3(BJ)": -2.55, "ωB97M-V": -2.5, "spread": "0.60 eV (26%)"}, "vibrations": "calculated", "log10_prefactor_per_second_at_250_C": 12.3, "notes_on_the_results": {"doubts": ["On its path the molecule comes near its periodic image, so the values include that contact."]}}, "log10_rate_of_the_fastest_reaction_per_site_per_second": {"r²SCAN+rVV10": [4.1, 4.1, 4.0], "rev-vdW-DF2": [4.1, 4.1, 4.0], "optB88-vdW": [4.1, 4.1, 4.0], "HSE06-D3(BJ)": [4.1, 4.1, 4.0], "ωB97M-V": [4.1, 4.1, 4.0], "spread": [0.0, 0.0, 0.0]}, "other_reactions": [{"equation": "Hf(NEtMe)₄ → HfC₁₂H₃₂N₄(H)*, with what it took from the face in brackets", "doubts": ["Its top is the highest structure on the lowest way through all that DFT's search calculated, and may be no true saddle."]}, {"equation": "Hf(NEtMe)₄ → Hf(NEtMe)₃* + NEtMe*", "notes_on_the_results": {"doubts": ["At 250 °C its product mostly falls back."]}}], "notes_on_the_results": {"doubts": ["The bound molecule comes within 2.6 Å of its periodic image, so its energy includes that contact.", "The face has rearranged under the bound molecule, in that 1 of its Hf–O bonds parted. The binding includes that, and no barrier to it was searched for."]}}}, "inhibitor_on_the_clean_surfaces": {"Ru(0001)": {"cell": "1.01 nm², 64 atoms before the gas, 3×3 k-points and 540 eV", "whole_molecule": {"held_by": "2 bonds between its C and the face's Ru, 2 bonds between its O and the face's Ru and 1 bond between its H and the face's Ru", "shortest_distances_Å": {"its C to the face's Ru": 2.16, "its O to the face's Ru": 2.12, "its H to the face's Ru": 1.82}, "its_most_stretched_bond": "C–O, by 12%", "bader_charge_of_the_bound_molecule_e": -0.56, "binding_energy_eV": {"r²SCAN+rVV10": -1.67, "rev-vdW-DF2": -1.35, "optB88-vdW": -1.28, "spread": "0.39 eV (23%)"}, "vibrations": "calculated", "desorption": {"log10_prefactor_per_second_at_250_C": 18.3, "log10_rate_constant_per_second": {"r²SCAN+rVV10": [-1.5, 4.8], "rev-vdW-DF2": [2.2, 5.3, 7.4], "optB88-vdW": [3.1, 6.0, 8.0]}}}, "fastest_reaction_by_r²SCAN+rVV10_at_250_C": {"equation": "butanal → C₄H₇O* + H*, by C–H scission", "doubts": ["Some of these results are doubtful; see the notes after them."], "sort": "scission of one of its C–H bonds", "lengths_at_its_top_Å": {"C–H, parting": 1.49}, "bader_charge_of_the_gas's_atoms_at_its_end_e": -0.89, "barrier_eV": {"r²SCAN+rVV10": 0.11, "rev-vdW-DF2": 0.15, "optB88-vdW": 0.22, "spread": "0.11 eV (100%)"}, "top_eV": {"r²SCAN+rVV10": -1.56, "rev-vdW-DF2": -1.21, "optB88-vdW": -1.06, "spread": "0.50 eV (32%)"}, "reaction_energy_eV": {"r²SCAN+rVV10": -2.26, "rev-vdW-DF2": -1.88, "optB88-vdW": -1.74, "spread": "0.52 eV (23%)"}, "vibrations": "calculated", "log10_prefactor_per_second_at_250_C": 13.0, "notes_on_the_results": {"doubts": ["Its reaction energy is that of a lower form of the product, to which no way was calculated."]}}, "log10_rate_of_the_fastest_reaction_per_site_per_second": {"r²SCAN+rVV10": [5.5, 5.4, 5.4], "rev-vdW-DF2": [5.5, 5.4, 5.4], "optB88-vdW": [5.5, 5.4, 5.4], "spread": [0.0, 0.0, 0.0]}}, "HfO₂": {"cell": "1.19 nm², 105 atoms before the gas, 1×1 k-points and 540 eV", "whole_molecule": {"held_by": "1 bond between its O and the face's Hf", "shortest_distances_Å": {"its O to the face's Hf": 2.38}, "bader_charge_of_the_bound_molecule_e": 0.0, "binding_energy_eV": {"r²SCAN+rVV10": -1.22, "rev-vdW-DF2": -1.01, "optB88-vdW": -1.24, "HSE06-D3(BJ)": -1.23, "ωB97M-V": -1.28, "spread": "0.27 eV (22%)"}, "vibrations": "calculated", "desorption": {"log10_prefactor_per_second_at_250_C": 17.8, "log10_rate_constant_per_second": {"r²SCAN+rVV10": [4.5, 7.1, 8.8], "rev-vdW-DF2": [7.0, 9.1, 10.5], "optB88-vdW": [4.4, 7.0, 8.7], "HSE06-D3(BJ)": [4.5, 7.0, 8.7], "ωB97M-V": [3.9, 6.5, 8.3], "spread": [3.1, 2.6, 2.2]}}}, "fastest_reaction_by_r²SCAN+rVV10_at_250_C": {"equation": "butanal → C₄H₇O* + H*, as an enolate", "doubts": ["Some of these results are doubtful; see the notes after them."], "sort": "loss of a proton from the carbon next to its C=O", "lengths_at_its_top_Å": {"C–H, parting": 1.37, "H–O, forming": 1.28, "O–Hf, forming": 2.19}, "bader_charge_of_the_gas's_atoms_at_its_end_e": -0.1, "barrier_eV": {"r²SCAN+rVV10": 0.86, "rev-vdW-DF2": 0.85, "optB88-vdW": 0.95, "HSE06-D3(BJ)": 0.96, "ωB97M-V": 1.2, "spread": "0.35 eV (41%)"}, "top_eV": {"r²SCAN+rVV10": -0.36, "rev-vdW-DF2": -0.16, "optB88-vdW": -0.28, "HSE06-D3(BJ)": -0.27, "ωB97M-V": -0.08, "spread": "0.28 eV (78%)"}, "reaction_energy_eV": {"r²SCAN+rVV10": -0.99, "rev-vdW-DF2": -0.76, "optB88-vdW": -0.91, "HSE06-D3(BJ)": -1.02, "ωB97M-V": -0.86, "spread": "0.26 eV (26%)"}, "vibrations": "calculated", "log10_prefactor_per_second_at_250_C": 12.6, "notes_on_the_results": {"doubts": ["By r²SCAN+rVV10 at 250 °C its product mostly falls back, so its rate rests on the assumed further step, and would be higher if that is quicker.", "Its reaction energy is that of a lower form of the product, to which no way was calculated."]}}, "log10_rate_of_the_fastest_reaction_per_site_per_second": {"r²SCAN+rVV10": [-5.0], "rev-vdW-DF2": [-4.0, -5.7, -6.8], "optB88-vdW": [-3.4, -4.3, -5.6], "HSE06-D3(BJ)": [-2.0, -3.2, -4.7], "ωB97M-V": [-4.2, -4.6, -5.8]}, "other_reactions": [{"equation": "butanal → butanal*, bound by its C and its O", "r²SCAN+rVV10": {"reaction_energy_eV": -0.92}, "notes_on_the_results": {"doubts": ["At 250 °C its product mostly falls back."]}}, {"equation": "O–H* + butanal → O–(butanal·H)*", "r²SCAN+rVV10": {"reaction_energy_eV": -0.75}, "notes_on_the_results": {"doubts": ["At 250 °C its product mostly falls back.", "A neighbouring proton served, and at the path's end its group hasn't got the reacting group's own in return."]}}]}}, "inhibitor_layers": {"Ru(0001)": {"form": "a layer of C₄H₇O from butanal, held by C–Ru and O–Ru bonds (butanal → C₄H₇O* + ½ H₂)", "molecules_in_the_cell": 6, "molecules_per_nm2": 3.8, "height_Å": 4.8, "bonds_to_the_face": {"C–Ru": {"for_each_molecule": 3.0, "mean_Å": 2.32}, "O–Ru": {"for_each_molecule": 1.5, "mean_Å": 2.18}}, "share_of_the_face_hidden_from_above": 0.96, "widest_opening_from_above_Å": 0.7, "widest_opening_with_one_missing_Å": 2.8, "energy_of_adding_the_first_eV": {"r²SCAN+rVV10": -1.62, "rev-vdW-DF2": -1.35, "optB88-vdW": -1.27, "spread": "0.35 eV (22%)"}, "loss_by_H₂O": {"equation": "C₄H₇O* + H₂O → butanal + OH*", "doubts": ["Some of these results are doubtful; see the notes after them."], "top_eV": {"rev-vdW-DF2": 0.17, "optB88-vdW": 0.21}, "reaction_energy_with_the_by_product_in_the_gas_eV": {"rev-vdW-DF2": 0.55, "optB88-vdW": 0.58}, "vibrations": "calculated", "log10_rate_per_molecule_per_second": {"optB88-vdW": [-0.5]}, "notes_on_the_results": {"doubts": ["This is of H₂O's binding. The face has rearranged under the bound molecule, in that 1 of its Ru–O bonds parted. The binding includes that, and no barrier to it was searched for.", "The layer is crowded, in that its weakest molecule gains 0.3 eV less than a lone one in r²SCAN+rVV10. Any one molecule's loss can relieve that, so a fast loss may only thin the layer."]}}}, "HfO₂": {"no_layer": "No layer was built, since by r²SCAN+rVV10 the whole molecule leaves within a second even at 100 °C, and no reaction that was found would leave a lasting product within an hour at 1 kPa and up to 400 °C."}}, "precursor_on_a_full_layer": {"Ru(0001)": {"cell": "1.57 nm², with 172 atoms in the slab and its layer, 2×2 k-points and a cutoff of 540 eV", "whole_molecule": {"held_by": "no bond or hydrogen bond, going by distances", "shortest_distances_Å": {"its H to an inhibitor's H": 2.02}, "height_of_its_Hf_above_the_undisturbed_layer's_highest_heavy_atom_Å": 2.6, "bader_charge_of_the_bound_molecule_e": 0.02, "binding_energy_eV": {"r²SCAN+rVV10": -0.84, "rev-vdW-DF2": -0.68, "optB88-vdW": -1.04, "spread": "0.36 eV (43%)"}, "vibrations": "estimated", "desorption": {"log10_rate_constant_per_second": {"r²SCAN+rVV10": [11.7, "at once", "at once"], "rev-vdW-DF2": ["at once", "at once", "at once"], "optB88-vdW": [9.3, 11.5, 12.9]}}}, "fastest_reaction_by_r²SCAN+rVV10_at_250_C": {"equation": "Hf(NEtMe)₄ → C₁₂H₃₁HfN₄* + H*, by C–H scission", "doubts": ["Some of these results are doubtful; see the notes after them."], "sort": "scission of one of its C–H bonds", "lengths_at_its_top_Å": {"C–H, parting": 1.59}, "barrier_eV": {"r²SCAN+rVV10": 1.29, "rev-vdW-DF2": 1.37, "optB88-vdW": 1.4, "spread": "0.11 eV (9%)"}, "top_eV": {"r²SCAN+rVV10": 0.44, "rev-vdW-DF2": 0.69, "optB88-vdW": 0.35, "spread": "0.34 eV (77%)"}, "reaction_energy_eV": {"r²SCAN+rVV10": 0.13, "rev-vdW-DF2": 0.36, "optB88-vdW": -0.03, "spread": "0.39 eV (300%)"}, "vibrations": "estimated", "log10_prefactor_per_second_at_250_C": 13.1, "notes_on_the_results": {"doubts": ["By r²SCAN+rVV10 at 250 °C its H could return within a second, so its rate holds only if that H is carried off.", "Its saddle wasn't followed down to the reactants and the products.", "The search moved inhibitors by up to 2.1 Å across the face, and the energies include that. No barrier to those moves was calculated, so the layer may block more than this shows."]}}, "log10_rate_of_the_fastest_reaction_per_site_per_second": {"r²SCAN+rVV10": [-7.4, -6.7, -6.2], "rev-vdW-DF2": [-10.4, -9.1, -8.2], "optB88-vdW": [-6.4, -5.8, -5.4], "spread": [4.0, 3.3, 2.8]}}}, "precursor_on_a_layer_with_one_molecule_missing": {"Ru(0001)": {"cell": "1.57 nm², with 160 atoms in the slab and its layer, 2×2 k-points and a cutoff of 540 eV", "whole_molecule": {"held_by": "no bond or hydrogen bond, going by distances", "shortest_distances_Å": {"its H to the face's Ru": 2.32}, "height_of_its_Hf_above_the_undisturbed_layer's_highest_heavy_atom_Å": 1.8, "bader_charge_of_the_bound_molecule_e": 0.04, "binding_energy_eV": {"r²SCAN+rVV10": -1.21, "rev-vdW-DF2": -0.97, "optB88-vdW": -1.36, "spread": "0.39 eV (32%)"}, "vibrations": "estimated", "desorption": {"log10_prefactor_per_second_at_250_C": 20.4, "log10_rate_constant_per_second": {"r²SCAN+rVV10": [7.4, 9.9, 11.6], "rev-vdW-DF2": [10.2, 12.2, "at once"], "optB88-vdW": [5.5, 8.4, 10.3], "spread": [4.7, 3.8, null]}}}, "fastest_reaction_by_r²SCAN+rVV10_at_250_C": {"equation": "Hf(NEtMe)₄ → C₁₂H₃₁HfN₄* + H*, by C–H scission", "doubts": ["Some of these results are doubtful; see the notes after them."], "sort": "scission of one of its C–H bonds", "lengths_at_its_top_Å": {"C–H, parting": 1.47}, "barrier_eV": {"r²SCAN+rVV10": 0.94, "rev-vdW-DF2": 0.96, "optB88-vdW": 0.83, "spread": "0.13 eV (14%)"}, "top_eV": {"r²SCAN+rVV10": -0.27, "rev-vdW-DF2": -0.01, "optB88-vdW": -0.54, "spread": "0.53 eV (196%)"}, "reaction_energy_eV": {"r²SCAN+rVV10": -1.13, "rev-vdW-DF2": -0.9, "optB88-vdW": -1.47, "spread": "0.57 eV (50%)"}, "vibrations": "estimated", "log10_prefactor_per_second_at_250_C": 11.6, "notes_on_the_results": {"doubts": ["By r²SCAN+rVV10 at 250 °C its H could return within a second, so its rate holds only if that H is carried off.", "The search moved inhibitors by up to 2.1 Å across the face, and the energies include that. No barrier to those moves was calculated, so the layer may block more than this shows."]}}, "log10_rate_of_the_fastest_reaction_per_site_per_second": {"r²SCAN+rVV10": [-0.6, -1.5, -2.0], "rev-vdW-DF2": [-3.7, -4.0, -4.1], "optB88-vdW": [2.6, 1.1, 0.2], "spread": [6.3, 5.1, 4.3]}, "other_reactions": [{"equation": "Hf(NEtMe)₄ → Hf(NEtMe)₃* + NEtMe*", "r²SCAN+rVV10": {"reaction_energy_eV": -1.28}}, {"equation": "[C₄H₇O]* + Hf(NEtMe)₄ → NEtMe* + [C₄H₇O]Hf(NEtMe)₃*, where the inhibitor's group is in square brackets", "r²SCAN+rVV10": {"reaction_energy_eV": -1.46}}]}}, "comparison": {"about": "These are calculated steps on ideal slabs, and no forecast of whether or where a film grows, even where the methods agree. A rule that we built on such steps called 22 of 50 published cases of selective deposition rightly (44%), where always saying “no selectivity” gets 25. What follows comes from the same states as the rates above. The precursor's uptake is how often an empty site gains it for at least a second. Where the bound molecule stays that long, every collision is assumed to count, less any that a calculated saddle before that state turns back. Otherwise it's the collisions times the chance of its likeliest reaction that leaves its central atom there. It has a range where a product can fall back or carry that atom off, or where the whole molecule, if it ignored its neighbours, would fill most sites but leaves within a second, as the further step that uses that state up takes a second or no time. Where r²SCAN+rVV10 has a by-product leave within that second, its calculated exit is the further step, and gives no range. By our own criterion the inhibitor stays where a lone molecule takes the layer's form within 100 s at 100 Pa, and then can't return to the gas within a second. A form that loses an H to a metal, or an acidic one to a bare metallic nitride's N or a metal's adsorbed O (whose hop to the metal is assumed), stays instead unless it's over 0.2 eV uphill in free energy, with that H adsorbed or gone as H₂ at 0.1 Pa, and always where we lack the H's energy. The layer is then taken to be complete, unless heat removes one of its molecules, or takes one over the top of a scission on a metal (other than a β hydrogen's), within a second, which may only thin it, and the precursor then has no rate. Nor has it where a form that wouldn't last crosses such a top, or loses one of two fragments other than H, sooner than it returns to the gas. Otherwise, where no form stays the surface is taken to be clean, though a few molecules may still break there, and where only another form does, whose layer wasn't calculated, the precursor has no rate. A layer is full by our own cut-off on what a further molecule gains, and a missing molecule's site is as it was before the inhibitor came. Further bonds, cross-links and reactions of a molecule's leftover ligands are left out, and only a few sorts of loss were searched. A form that has given off a by-product is assumed not to return, though on a hydroxylated oxide it might, by taking a neighbouring OH's proton.", "the_inhibitor's_fate": {"Ru(0001)": {"note": "These leave out its decomposition, which has no calculated rate.", "r²SCAN+rVV10": ["stays unless it decomposes", "stays unless it decomposes", "stays unless it decomposes"], "rev-vdW-DF2": ["stays unless it decomposes", "stays unless it decomposes", "stays unless it decomposes"], "optB88-vdW": ["stays unless it decomposes", "stays unless it decomposes", "stays unless it decomposes"]}, "HfO₂": {"r²SCAN+rVV10": ["doesn't stay", "doesn't stay", "doesn't stay"], "rev-vdW-DF2": ["doesn't stay", "doesn't stay", "doesn't stay"], "optB88-vdW": ["doesn't stay", "doesn't stay", "doesn't stay"], "HSE06-D3(BJ)": ["doesn't stay", "doesn't stay", "doesn't stay"], "ωB97M-V": ["doesn't stay", "doesn't stay", "doesn't stay"]}}, "log10_of_the_precursor's_uptake_on_Ru(0001)_over_that_on_HfO₂": {"without the inhibitor": {"r²SCAN+rVV10": [0.0, 0.0, 0.0], "rev-vdW-DF2": [0.0, 0.0, 0.0], "optB88-vdW": [0.0, 0.0, 0.0], "spread": [0.0, 0.0, 0.0]}}, "at_250_C": {"without the inhibitor": "By r²SCAN+rVV10, on Ru(0001) the precursor binds by 3.9 eV and stays, and is assumed to be taken up at every collision, which is an upper limit, as any barrier on its way in is left out. On HfO₂ the precursor is taken up by reacting (O–H* + Hf(NEtMe)₄ → O–Hf(NEtMe)₃* + HNEtMe), at about 10^4 s⁻¹. Its calculated uptake is within tenfold on the two by all 3 methods. It's over 1 s⁻¹ on both by all 3 methods."}}}